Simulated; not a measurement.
{"formula": "InO", "space_group": "I4/mmm", "property": "electric field gradients and quadrupole couplings", "method": {"name": "r²SCAN", "program": "dft", "known_error": "In our tests on 74 crystals, 83 quadrupole couplings of various elements lay typically 10% from the measured ones, and within 25% four times in five, though small ones can be far off."}, "notes": ["The gradients are for atoms at rest. Vzz is the tensor's principal value of largest size. A coupling is the size of eQVzz/h, for the isotope's tabulated quadrupole moment Q (Stone, IAEA, INDC(NDS)-0833, 2021).", "Spin–orbit coupling is left out, which can move the gradients at and beside In. In our tests it moved some heavy elements' by next to nothing, and Bi's in Bi₂Se₃ by over half.", "The remaining notes are on the crystal's structure and ground state.", "The gap of an oxide of Zn, Cd, In or tetravalent Sn in r²SCAN is often half the real one."], "values": {"sites": {"In": {"Vzz_1e21_V_per_m2": -11.1, "asymmetry": 0.0, "Vzz_axis": "along c", "isotope": "115In", "quadrupole_coupling_size_MHz": 208, "highest_NQR_line_MHz": 34.6}, "O": {"Vzz_1e21_V_per_m2": -0.32, "asymmetry": 0.0, "isotope": "17O", "quadrupole_coupling_size_MHz": 0.2, "highest_NQR_line_MHz": 0.06}}}, "structure": {"cell": {"a": 3.914, "c": 9.507}, "sites": [["In", "4e", 0, 0, 0.1458], ["O", "4d", 0, 0.5, 0.25]], "relaxed_in": "r²SCAN", "starting_structure": "a calculated one from the Alexandria database"}, "ground_state": {"method": "r²SCAN", "program": "dft", "energy_above_hull_meV_per_atom": 0, "magnetic_order": "none"}, "notes_on_the_results": {"notes": ["By Löwdin's projections, In's p orbital along the axis of Vzz holds 0.62 electrons, and the two across it 0.35 each on average. These counts move charge from anions to cations, so they compare only between sites with like neighbours, and to about 0.03 electron. They can explain a change of tens of percent in a gradient, but no smaller one."]}, "run_times": {"this_property": ["r²SCAN single point with electric field gradients (4 atoms, 512 k-points): 5 s on 4 vCPUs (Intel Xeon).", "r²SCAN single point (4 atoms, 512 k-points): 5 s on 4 vCPUs (Intel Xeon).", "Together these used 40 vCPU-seconds."]}}